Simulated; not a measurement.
{"formula": "Ti2ZnC", "space_group": "P6_3/mmc", "property": "surface energy and work function", "of": {"face": "(0 0 0 1)", "terminations": ["Ti, with C at 1.16 Å beneath it as cut", "Zn, with Ti at 2.26 Å beneath it as cut"]}, "method": {"name": "r²SCAN on a slab", "program": "dft", "known_error": "In our r²SCAN tests, work functions were 0.2 eV too low on average and up to 0.7 (37 faces of 16 crystals), and five elements' mean surface energies within 21% of measurement; compounds' are untested."}, "notes": ["The surface stress is rough: in our test on one face of a metal, it went from 0.8 to 1.9 N/m with the mesh and the thickness.", "The cut breaks 37.4 Ti–Zn (2.86 Å) bonds per nm², for the two new faces together.", "The slab's two sides differ, so its energy and stress are their means, and any pair of numbers is in the order of the terminations.", "The slab is bare and stoichiometric. A learned potential (PET-OMat) chose its cut and starting positions, from which r²SCAN relaxed it, with its middle held. A reconstruction may have been missed, and no other thickness was tried."], "caution": "The crystal's structure or ground state is in some doubt; see the notes after the results.", "values": {"mean_surface_energy_J_per_m2": 1.8, "work_function_eV": [4.76, 4.3], "mean_tensile_surface_stress_averaged_over_directions_N_per_m": 0.8, "outer_atoms_move_out_from_slab_middle_A": [{"Ti": -0.02}, {"Zn": -0.11}]}, "structure": {"cell": {"a": 3.042, "c": 13.663}, "sites": [["Ti", "4f", "1/3", "2/3", 0.5846], ["Zn", "2c", "1/3", "2/3", 0.25], ["C", "2a", 0, 0, 0]], "relaxed_in": "r²SCAN", "starting_structure": "a calculated one from the Open Quantum Materials Database", "slab": {"atoms": 8, "thickness_A": 13.7, "surface_cell": {"a": 3.04, "b": 3.04, "gamma": 120.0}}}, "ground_state": {"method": "r²SCAN", "program": "dft", "energy_above_hull_meV_per_atom": 62, "magnetic_order": "none"}, "notes_on_the_results": {"notes": ["The remaining notes are on the crystal's structure and ground state.", "Another structure of this formula, one from Alexandria in space group R-3m, lies 28 meV per atom below the crystal."]}, "run_times": {"this_property": ["The learned potential PET-OMat, first guess at the structure, which DFT may not use (8 atoms): 11 s on 4 vCPUs (AMD EPYC).", "The learned potential PET-OMat, screening and relaxations of candidate slabs, 3 runs (at most 112 atoms): from 66 s (1 face) to 7.2 min (13 faces) on 16 vCPUs, summing to 9.8 min.", "r²SCAN relaxation in a fixed cell (8 atoms, 144 k-points, cell with vacuum, 4 steps): 26 s on 4 vCPUs (AMD EPYC).", "r²SCAN relaxation in a fixed cell, 2 runs (32 atoms, 36 k-points, cell with vacuum): 47 s (6 steps) and 92 s (5 steps) on 16 vCPUs (AMD EPYC).", "r²SCAN single point, 4 runs (8 atoms): from 16 s (324 k-points, cell with vacuum) to 97 s (1,872 k-points) on 4 vCPUs (AMD EPYC), summing to 3.2 min.", "r²SCAN single point, 2 runs (32 atoms, 72 k-points, cell with vacuum): 42 to 78 s each on 16 vCPUs (AMD EPYC).", "Together these used 4.0 vCPU-hours.", "These runs were for 3 cuts of its faces together."]}}